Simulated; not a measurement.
{"formula": "SiAs4Se8", "space_group": "F-43m", "property": "point defect", "of": {"defect": "interstitial H"}, "method": {"name": "r²SCAN+rVV10 supercell at one k-point, searched from several starting structures in PBEsol, corrected for its size, and set against HSE06's band edges", "program": "VASP 6.6.1, with our DFT code for the band edges and the permittivity, and pydefect 0.10.1 for the correction", "known_error": "Hydrogen's levels were 0.07 eV from measured ones on average in eight semiconductors; formation energies were 0.5 eV off for Schottky and Frenkel pairs, nearly all in halides, and a like calculation of neutral oxygen vacancies was 0.8 eV off."}, "notes": ["Charges from +1 to −1 were calculated, in a supercell of 52 atoms whose images lie 10.9 Å apart. There, at one mean-value k-point, away from Γ, VASP relaxed twelve defect structures with PBEsol, and then, with r²SCAN+rVV10, the best at each charge that the defect held. A relaxation stops, often at its first step in the second functional, once it is predicted to gain under 4 meV more in the first or 8 meV in the second, and that gain is counted. One that runs out of steps may have up to 50 meV left. The size correction (after Kumagai and Oba) uses a static permittivity of 28.", "H₂ is taken as no richer than at 1000 K and 1 bar, and all else is at 0 K."], "caution": "Some of these results are doubtful; see the notes after them.", "structure": {"cell": {"a": 10.911}, "sites": [["Si", "4a", 0, 0, 0], ["As", "16e", 0.3853, 0.3853, 0.3853], ["Se", "16e", 0.1207, 0.1207, 0.1207], ["Se", "16e", 0.6193, 0.6193, 0.6193]], "relaxed_in": "r²SCAN+rVV10", "starting_structure": "a calculated one from the Open Quantum Materials Database"}, "values": {"host_band_gap_eV": 1.03, "stable_charges": [1, -1], "transition_levels": [{"charges": "+1/-1", "above_valence_band_eV": 0.92, "below_conduction_band_eV": 0.11}], "formation_energy_with_fermi_level_at_valence_band_top_eV": {"+1": 0.67, "-1": 2.51}, "formation_energy_with_fermi_level_in_mid_gap_eV": 1.18, "growth_for_these_energies": {"favours_the_defect": "most", "chemical_potentials_from_elements_at_0_K_eV": {"H": -0.71}, "in_equilibrium_with": ["H₂ gas at 1000 K and 1 bar"]}}, "ground_state": {"method": "r²SCAN+rVV10", "program": "our DFT code", "energy_above_hull_meV_per_atom": 49, "magnetic_order": "none"}, "notes_on_the_results": {"notes": ["Aligned by the mean electrostatic potential, HSE06's valence-band top lies 0.15 eV below r²SCAN+rVV10's, and its conduction-band bottom 0.18 eV above r²SCAN+rVV10's, whose gap is 0.69 eV with the supercell's settings. Unless it is said below, a deep level stays put while those edges move, so its depth changes by that edge's shift.", "The level (+1/−1) takes more than one electron at once (negative U), and there the charge 0 lies 0.10 eV higher by a hydrogen-like estimate.", "At a charge of +1, it has 1 Se at 1.51 Å. At a charge of −1, it has 1 Si at 1.52 Å.", "The level (+1/−1) lies so near the conduction-band bottom that the charge −1 may not be stable. Only its likeliest places were calculated, so a lower one may have been missed. Only the nearest neighbours are listed, so longer bonds may be left out.", "The remaining notes are on the crystal's structure and ground state.", "At its size, the gap in r²SCAN+rVV10 is typically 20 to 40% too narrow, by our tests, and can be under half the real one."]}, "run_times": {"this_property": ["Our DFT code, r²SCAN single point, 2 runs (13 atoms): 17 s (5×5×5 k-mesh) and 18 s (3×3×3 k-mesh) on 4 vCPUs (Intel Xeon Platinum 8259CL).", "Our DFT code, r²SCAN single point with band energies, 2 runs (13 atoms, 4×4×4 k-mesh): 17 s (bands at 21 k-points) and 30 s (bands at 34 k-points) on 4 vCPUs.", "Our DFT code, HSE06 single point (13 atoms, 4×4×4 k-mesh): 64 s on 16 vCPUs (AMD EPYC).", "Our DFT code, r²SCAN single point with band energies (13 atoms, 4×4×4 k-mesh, bands at 4 k-points): 14 s on 4 vCPUs (AMD EPYC).", "Our DFT code, r²SCAN DFPT Γ-point phonons, permittivity and Born charges with their ground state (13 atoms, 4×4×4 k-mesh, 6×6×6 k-mesh for the density and further k-points of its own for the field's response): 80 s on 16 vCPUs (AMD EPYC).", "pydefect, finite-size charge corrections, 12 runs: 2 to 3 s each on 4 vCPUs (AMD EPYC), summing to 27 s.", "Its runs, timed or not, include those on the perfect crystal, and any on an element, but not those behind its hull of competing phases."]}}